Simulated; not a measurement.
{"material": "amorphous Al₂Si₂O₇ on InGaAs₂", "family": "amorphous insulators on silicon, germanium and other cubic channels", "design": {"channel": "InGaAs2", "host": "Si", "guest": "Al", "share": 0.5, "nitrogen": 0}, "what": "one periodic stack of amorphous Al₂Si₂O₇ and InGaAs₂(001), with two interfaces", "formula": "Al30Ga24In24As40O117Si30", "method": "A stack is periodic, with two abrupt interfaces on InGaAs₂(001), and has no native oxide, interlayer, hydrogen or fixed charge. Both of the channel's faces end in Ga and In. The insulator has just enough extra anions to take the electrons of the faces' cut bonds. The channel is an unstrained, ordered cell of eight atoms, and not a random alloy. The insulator was melted and quenched between the faces by the learned potential PET-MAD, with every mass set to 25 u, under restraints that keep the channel whole, its back bonds free of anions, the anions apart and the film unpolarised. Then r²SCAN relaxed it for up to about eight steps at one k-point, with the channel's inner planes held, and lined up the two sides by the potentials at their atoms. The insulator's edges are medians over 6 cells of the glass alone, which PET-MAD quenched and r²SCAN relaxed. They are from PBE0 with 1/ε∞ of exact exchange, in one snapshot of PET-MAD's zero-point and 300 K vibrations. The channel's edges are HSE06's at r²SCAN's lattice, with the valence edge raised as spin–orbit coupling raises r²SCAN's. The code is our DFT code, but for the channel's lattice and spin–orbit shift and the glass's ε∞, which are VASP's.", "check_against_measurements": {"summary": "This method failed its check, against internal photoemission from one group on 12 channels and photoemission from seven groups on silicon. Between channels, a change in the insulator's conduction edge over the channel's valence edge was 0.68 eV off (root mean square), where 0.5 was allowed and predicting no change gives 0.70. A change of insulator was 0.69 eV off for electrons, against 0.64, and 0.87 for holes, against 0.92. Without silica, both were about twice as far off as predicting no change. Against internal photoemission, the conduction edges of insulators other than silica lay 0.5 eV too low on silicon, on average, and 0.5 eV too high on germanium. Barriers for holes were 0.7 eV too high on average, and Al₂O₃'s and HfO₂'s on silicon 0.9 to 2.3 eV too high. Nine of the alloy channels weren't compared, SiGe among them. The channel's gap, which the barrier for electrons subtracts, is unchecked, as are the density, the permittivity and the bonds.", "properties": {}}, "caveats": ["The potential feels no long-range field, and it sets where the ions near the interface end up, and so the interface's dipole. Melting eight pairs again in r²SCAN moved their mean barriers by up to 0.7 eV, and the standard errors leave that out.", "A stack has a gap if r²SCAN gives it over 0.3 eV at its one k-point. The others are averaged in, and the mean is unsound if they are the majority.", "By our own rule, a cell is partly crystallised if its cations' strongest Bragg peak is over half a perfect crystal's. Glassy ones have 0.15 to 0.4 of it, and some lie between.", "The hybrid's gaps of these glasses can miss those of real films by about 2 eV either way. Silica's is 9.9 eV against a measured 8.9 (Afanas'ev and Stesmans, 2000)."], "against_photoemission": "This very pair wasn't compared. In the check's Al₂O₃ on InGaAs₂, the insulator's conduction edge over the channel's valence edge is 0.27 eV below one group's measured value, and the barrier for holes is 1.33 eV above what follows from that group's gap of the insulator. This design may miss by another amount.", "this_stack": {"electron_barrier_ev": 4.296, "hole_barrier_ev": 3.738, "r2scan_gap_at_one_k_point_ev": 1.439}, "mean_of_all_stacks": {"electron_barrier_ev": 4.324, "hole_barrier_ev": 3.711, "percent_with_a_gap": 100.0}, "partly_crystallised": false, "strongest_bragg_peak_of_the_cations": 0.206, "mean_atom_of_the_channel_faces": {"bonds_to_insulator_anions": 2.188, "bonds_to_insulator_cations": 0.375, "bonds_along_the_face": 0.0, "share_with_under_four_bonds": 0.062}, "largest_force_left_ev_angstrom": 0.154, "quench_ps": 13.8, "structure_from_learned_potential": {"lattice_angstrom": [[11.782, 0.0, 0.0], [0.0, 11.782, 0.0], [0.0, 0.0, 33.661]], "sites_fractional": [["Ga", 0.023, 0.0355, 0.4338], ["In", 0.2246, 0.2611, 0.44], ["Ga", 0.0557, 0.5012, 0.4408], ["In", 0.2422, 0.7579, 0.4425], ["Ga", 0.5347, 0.028, 0.4309], ["In", 0.7435, 0.2759, 0.4356], ["Ga", 0.5593, 0.5497, 0.4361], ["In", 0.7633, 0.7627, 0.4268], ["As", 0.1307, 0.3841, 0.3864], ["As", 0.3784, 0.1324, 0.3962], ["As", 0.116, 0.8816, 0.3947], ["As", 0.3961, 0.6458, 0.3989], ["As", 0.6194, 0.3978, 0.3904], ["As", 0.8895, 0.1475, 0.395], ["As", 0.6177, 0.8813, 0.3886], ["As", 0.9065, 0.6235, 0.3952], ["Ga", 0.0046, 0.2568, 0.3477], ["In", 0.2562, 0.0052, 0.3507], ["Ga", 0.0043, 0.7533, 0.3499], ["In", 0.2705, 0.518, 0.3492], ["Ga", 0.4967, 0.2507, 0.3517], ["In", 0.7601, 0.011, 0.3498], ["Ga", 0.4999, 0.7564, 0.3484], ["In", 0.764, 0.5131, 0.3492], ["As", 0.1151, 0.125, 0.3063], ["As", 0.385, 0.375, 0.3063], ["As", 0.1151, 0.625, 0.3063], ["As", 0.385, 0.875, 0.3063], ["As", 0.6151, 0.125, 0.3063], ["As", 0.885, 0.375, 0.3063], ["As", 0.6151, 0.625, 0.3063], ["As", 0.885, 0.875, 0.3063], ["Ga", 0.0, 0.0, 0.2625], ["In", 0.25, 0.25, 0.2625], ["Ga", 0.0, 0.5, 0.2625], ["In", 0.25, 0.75, 0.2625], ["Ga", 0.5, 0.0, 0.2625], ["In", 0.75, 0.25, 0.2625], ["Ga", 0.5, 0.5, 0.2625], ["In", 0.75, 0.75, 0.2625], ["As", 0.1151, 0.375, 0.2188], ["As", 0.385, 0.125, 0.2188], ["As", 0.1151, 0.875, 0.2188], ["As", 0.385, 0.625, 0.2188], ["As", 0.6151, 0.375, 0.2188], ["As", 0.885, 0.125, 0.2188], ["As", 0.6151, 0.875, 0.2188], ["As", 0.885, 0.625, 0.2188], ["Ga", 0.0, 0.25, 0.175], ["In", 0.25, 0.0, 0.175], ["Ga", 0.0, 0.75, 0.175], ["In", 0.25, 0.5, 0.175], ["Ga", 0.5, 0.25, 0.175], ["In", 0.75, 0.0, 0.175], ["Ga", 0.5, 0.75, 0.175], ["In", 0.75, 0.5, 0.175], ["As", 0.1151, 0.125, 0.1313], ["As", 0.385, 0.375, 0.1313], ["As", 0.1151, 0.625, 0.1313], ["As", 0.385, 0.875, 0.1313], ["As", 0.6151, 0.125, 0.1313], ["As", 0.885, 0.375, 0.1313], ["As", 0.6151, 0.625, 0.1313], ["As", 0.885, 0.875, 0.1313], ["Ga", 0.0019, 0.9977, 0.0908], ["In", 0.2476, 0.2587, 0.086], ["Ga", 0.9962, 0.4982, 0.087], ["In", 0.2524, 0.7479, 0.0882], ["Ga", 0.5004, 0.0072, 0.0886], ["In", 0.7567, 0.2416, 0.0856], ["Ga", 0.4959, 0.5036, 0.0872], ["In", 0.7456, 0.7493, 0.0875], ["As", 0.1114, 0.384, 0.0421], ["As", 0.3912, 0.1353, 0.044], ["As", 0.114, 0.8769, 0.0473], ["As", 0.3803, 0.6257, 0.0425], ["As", 0.6225, 0.3818, 0.0455], ["As", 0.8964, 0.1077, 0.0438], ["As", 0.6194, 0.8869, 0.0466], ["As", 0.8727, 0.6179, 0.0404], ["Ga", 0.0275, 0.2261, 0.0031], ["In", 0.2426, 0.0148, 0.0073], ["Ga", 0.9965, 0.7511, 0.0061], ["In", 0.2257, 0.5267, 0.9959], ["Ga", 0.5261, 0.25, 0.0025], ["In", 0.7928, 0.951, 0.0004], ["Ga", 0.4842, 0.7773, 0.0083], ["In", 0.7496, 0.4821, 0.9918], ["Al", 0.0656, 0.2349, 0.6439], ["O", 0.7395, 0.1566, 0.9147], ["O", 0.1272, 0.4488, 0.56], ["O", 0.9974, 0.1109, 0.6503], ["Si", 0.6476, 0.095, 0.9447], ["Al", 0.2091, 0.1359, 0.9296], ["O", 0.2224, 0.5722, 0.9274], ["Al", 0.614, 0.4032, 0.9229], ["Si", 0.3893, 0.6272, 0.819], ["O", 0.311, 0.8953, 0.6451], ["O", 0.8563, 0.3865, 0.8299], ["O", 0.6452, 0.1254, 0.7481], ["Si", 0.4994, 0.9927, 0.8873], ["O", 0.3041, 0.3296, 0.7489], ["Al", 0.7027, 0.7071, 0.7194], ["O", 0.512, 0.315, 0.949], ["Al", 0.2054, 0.2308, 0.7246], ["O", 0.931, 0.3211, 0.5266], ["O", 0.3644, 0.8505, 0.9833], ["Al", 0.7681, 0.1955, 0.7303], ["O", 0.3097, 0.2393, 0.9238], ["O", 0.5591, 0.6907, 0.61], ["O", 0.3445, 0.2689, 0.481], ["O", 0.4339, 0.1388, 0.7691], ["Si", 0.5626, 0.4397, 0.8317], ["Al", 0.6155, 0.1434, 0.4957], ["O", 0.2832, 0.0121, 0.9456], ["Al", 0.9513, 0.5993, 0.873], ["O", 0.5372, 0.3634, 0.7359], ["O", 0.689, 0.6245, 0.4584], ["O", 0.923, 0.2767, 0.9701], ["O", 0.5729, 0.4212, 0.6619], ["Al", 0.447, 0.2909, 0.7674], ["O", 0.2713, 0.1407, 0.691], ["Si", 0.2688, 0.7834, 0.6251], ["Si", 0.4218, 0.5355, 0.5184], ["O", 0.6711, 0.4803, 0.8053], ["O", 0.6989, 0.7548, 0.6703], ["Si", 0.4745, 0.3774, 0.6329], ["Al", 0.8302, 0.8887, 0.5877], ["Si", 0.3748, 0.3472, 0.9384], ["Si", 0.8822, 0.914, 0.4967], ["O", 0.7939, 0.9257, 0.5346], ["O", 0.9756, 0.0181, 0.4943], ["O", 0.3316, 0.6743, 0.6464], ["O", 0.572, 0.9978, 0.4854], ["Si", 0.3264, 0.8826, 0.9377], ["O", 0.6344, 0.6921, 0.8956], ["O", 0.0506, 0.281, 0.8271], ["O", 0.2448, 0.8354, 0.4955], ["O", 0.1345, 0.7635, 0.6192], ["Si", 0.8958, 0.4303, 0.7331], ["Si", 0.0395, 0.7113, 0.5897], ["Si", 0.867, 0.0533, 0.8009], ["Al", 0.1052, 0.0813, 0.5113], ["O", 0.4844, 0.01, 0.7043], ["O", 0.9322, 0.2469, 0.8867], ["Al", 0.8414, 0.2625, 0.9289], ["Al", 0.7648, 0.5643, 0.5006], ["Si", 0.3991, 0.2882, 0.5231], ["Si", 0.3203, 0.1824, 0.6495], ["O", 0.0138, 0.3531, 0.6185], ["O", 0.8368, 0.7618, 0.7356], ["O", 0.8123, 0.9114, 0.4563], ["Al", 0.422, 0.6327, 0.6017], ["O", 0.2177, 0.812, 0.9231], ["O", 0.3676, 0.3117, 0.6545], ["Al", 0.7759, 0.0014, 0.8882], ["O", 0.1058, 0.3917, 0.4757], ["O", 0.0078, 0.466, 0.8785], ["O", 0.6266, 0.9461, 0.8759], ["Si", 0.8821, 0.0441, 0.6634], ["O", 0.5862, 0.7747, 0.742], ["O", 0.2477, 0.9865, 0.7945], ["O", 0.9616, 0.8025, 0.4976], ["O", 0.4289, 0.7513, 0.8029], ["Al", 0.3026, 0.5343, 0.6649], ["O", 0.4987, 0.5026, 0.4817], ["Al", 0.9253, 0.8499, 0.9149], ["O", 0.1408, 0.1452, 0.9783], ["Al", 0.2563, 0.7335, 0.5315], ["O", 0.5335, 0.2514, 0.521], ["Si", 0.6141, 0.7038, 0.5618], ["Si", 0.2201, 0.1575, 0.568], ["O", 0.9319, 0.9999, 0.903], ["O", 0.1659, 0.4938, 0.6401], ["O", 0.3147, 0.6149, 0.5087], ["O", 0.8103, 0.8432, 0.8827], ["O", 0.5259, 0.0825, 0.9234], ["O", 0.4301, 0.0462, 0.8518], ["O", 0.2083, 0.5209, 0.709], ["Al", 0.4375, 0.973, 0.6569], ["O", 0.8007, 0.1314, 0.6861], ["O", 0.3071, 0.6309, 0.8593], ["O", 0.1859, 0.0321, 0.5523], ["O", 0.9161, 0.5868, 0.5021], ["O", 0.828, 0.955, 0.7714], ["Al", 0.6099, 0.2243, 0.5688], ["O", 0.4298, 0.8853, 0.9063], ["O", 0.5902, 0.7411, 0.9714], ["O", 0.0061, 0.7128, 0.902], ["Al", 0.6765, 0.8006, 0.8653], ["O", 0.3212, 0.7442, 0.5798], ["O", 0.1018, 0.6939, 0.543], ["Si", 0.0756, 0.4671, 0.6035], ["O", 0.7954, 0.3401, 0.7267], ["O", 0.6038, 0.1654, 0.4427], ["Si", 0.9669, 0.3506, 0.8553], ["Al", 0.0109, 0.2435, 0.7787], ["Si", 0.5455, 0.8098, 0.7847], ["O", 0.8589, 0.524, 0.7668], ["O", 0.8293, 0.9918, 0.6224], ["O", 0.7109, 0.6271, 0.5429], ["Si", 0.5675, 0.6587, 0.9345], ["O", 0.3853, 0.4425, 0.903], ["O", 0.7341, 0.2996, 0.5638], ["O", 0.1153, 0.1527, 0.7572], ["O", 0.8431, 0.6059, 0.84], ["O", 0.1355, 0.1106, 0.888], ["Si", 0.804, 0.5023, 0.8099], ["O", 0.7547, 0.4172, 0.4933], ["Si", 0.3403, 0.5729, 0.9014], ["O", 0.6103, 0.5329, 0.95], ["Al", 0.0026, 0.1021, 0.8708], ["Al", 0.0904, 0.4512, 0.6881], ["O", 0.1234, 0.3031, 0.6868], ["O", 0.4002, 0.4939, 0.6213], ["Si", 0.6309, 0.7971, 0.6339], ["O", 0.1375, 0.1149, 0.4612], ["O", 0.3255, 0.5582, 0.7851], ["Al", 0.1376, 0.6938, 0.9306], ["O", 0.4084, 0.098, 0.6304], ["O", 0.7188, 0.9747, 0.9455], ["O", 0.6438, 0.7927, 0.8165], ["O", 0.907, 0.9397, 0.694], ["O", 0.1261, 0.2192, 0.5373], ["O", 0.6286, 0.0834, 0.5503], ["O", 0.1007, 0.6416, 0.4653], ["O", 0.6112, 0.396, 0.8734], ["O", 0.0324, 0.9004, 0.7554], ["O", 0.343, 0.2041, 0.5564], ["Al", 0.1123, 0.0059, 0.7786], ["O", 0.5479, 0.9013, 0.6346], ["O", 0.8023, 0.0689, 0.842], ["Si", 0.5304, 0.055, 0.7453], ["O", 0.4918, 0.6063, 0.5535], ["O", 0.4161, 0.5179, 0.7041], ["O", 0.6459, 0.5656, 0.7172], ["O", 0.099, 0.6618, 0.9795], ["O", 0.5053, 0.9501, 0.7802], ["O", 0.6396, 0.1488, 0.9882], ["O", 0.5238, 0.2989, 0.5995], ["O", 0.3327, 0.3972, 0.9799], ["O", 0.4959, 0.5596, 0.8375], ["O", 0.0091, 0.3661, 0.7513], ["O", 0.5692, 0.8125, 0.5372], ["O", 0.2032, 0.1905, 0.6161], ["O", 0.9512, 0.4915, 0.6944], ["O", 0.9148, 0.8377, 0.9682], ["O", 0.4804, 0.3463, 0.8129], ["Al", 0.6305, 0.944, 0.5305], ["Al", 0.0704, 0.3579, 0.525], ["Si", 0.5549, 0.4709, 0.7071], ["O", 0.7535, 0.3798, 0.9394], ["Si", 0.9038, 0.8807, 0.7379], ["Si", 0.0159, 0.6787, 0.5022], ["O", 0.9439, 0.8007, 0.5822], ["O", 0.7102, 0.8013, 0.593], ["O", 0.7589, 0.2036, 0.4941], ["O", 0.4309, 0.6486, 0.9264], ["Al", 0.3134, 0.4818, 0.7428], ["O", 0.8743, 0.1701, 0.7731], ["Al", 0.3817, 0.0268, 0.8042], ["O", 0.0027, 0.0479, 0.8181], ["O", 0.0006, 0.5853, 0.6018], ["O", 0.3841, 0.4169, 0.5391], ["Si", 0.7982, 0.3133, 0.5226]]}, "structure_after_r2scan": {"lattice_angstrom": [[11.782, 0.0, 0.0], [0.0, 11.782, 0.0], [0.0, 0.0, 33.661]], "sites_fractional": [["Ga", 0.0187, 0.0216, 0.4345], ["In", 0.2255, 0.242, 0.4411], ["Ga", 0.0603, 0.4792, 0.4421], ["In", 0.2386, 0.7454, 0.4427], ["Ga", 0.5349, 0.0126, 0.4312], ["In", 0.7381, 0.2643, 0.4376], ["Ga", 0.5573, 0.5351, 0.4362], ["In", 0.7627, 0.7446, 0.4269], ["As", 0.1351, 0.3713, 0.3869], ["As", 0.381, 0.1226, 0.3966], ["As", 0.113, 0.8715, 0.3951], ["As", 0.3976, 0.6402, 0.3997], ["As", 0.6174, 0.3858, 0.3901], ["As", 0.8891, 0.1422, 0.3964], ["As", 0.6207, 0.8698, 0.3888], ["As", 0.9092, 0.612, 0.395], ["Ga", 0.0019, 0.2528, 0.3482], ["In", 0.2522, 0.0004, 0.3512], ["Ga", 0.0, 0.748, 0.3499], ["In", 0.2681, 0.515, 0.3502], ["Ga", 0.4947, 0.2458, 0.3514], ["In", 0.7584, 0.0078, 0.3507], ["Ga", 0.4982, 0.7526, 0.3481], ["In", 0.7602, 0.5077, 0.3498], ["As", 0.1151, 0.125, 0.3063], ["As", 0.385, 0.375, 0.3063], ["As", 0.1151, 0.625, 0.3063], ["As", 0.385, 0.875, 0.3063], ["As", 0.6151, 0.125, 0.3063], ["As", 0.885, 0.375, 0.3063], ["As", 0.6151, 0.625, 0.3063], ["As", 0.885, 0.875, 0.3063], ["Ga", 0.0, 0.0, 0.2625], ["In", 0.25, 0.25, 0.2625], ["Ga", 0.0, 0.5, 0.2625], ["In", 0.25, 0.75, 0.2625], ["Ga", 0.5, 0.0, 0.2625], ["In", 0.75, 0.25, 0.2625], ["Ga", 0.5, 0.5, 0.2625], ["In", 0.75, 0.75, 0.2625], ["As", 0.1151, 0.375, 0.2188], ["As", 0.385, 0.125, 0.2188], ["As", 0.1151, 0.875, 0.2188], ["As", 0.385, 0.625, 0.2188], ["As", 0.6151, 0.375, 0.2188], ["As", 0.885, 0.125, 0.2188], ["As", 0.6151, 0.875, 0.2188], ["As", 0.885, 0.625, 0.2188], ["Ga", 0.0, 0.25, 0.175], ["In", 0.25, 0.0, 0.175], ["Ga", 0.0, 0.75, 0.175], ["In", 0.25, 0.5, 0.175], ["Ga", 0.5, 0.25, 0.175], ["In", 0.75, 0.0, 0.175], ["Ga", 0.5, 0.75, 0.175], ["In", 0.75, 0.5, 0.175], ["As", 0.1151, 0.125, 0.1313], ["As", 0.385, 0.375, 0.1313], ["As", 0.1151, 0.625, 0.1313], ["As", 0.385, 0.875, 0.1313], ["As", 0.6151, 0.125, 0.1313], ["As", 0.885, 0.375, 0.1313], ["As", 0.6151, 0.625, 0.1313], ["As", 0.885, 0.875, 0.1313], ["Ga", 0.0011, 0.996, 0.0903], ["In", 0.2474, 0.2584, 0.0869], ["Ga", 0.9962, 0.4989, 0.087], ["In", 0.2544, 0.7449, 0.0877], ["Ga", 0.5028, 0.004, 0.0875], ["In", 0.7564, 0.2419, 0.0856], ["Ga", 0.5002, 0.498, 0.0866], ["In", 0.7442, 0.7518, 0.087], ["As", 0.1114, 0.3818, 0.0433], ["As", 0.3874, 0.1317, 0.0453], ["As", 0.1116, 0.872, 0.0475], ["As", 0.381, 0.6175, 0.0431], ["As", 0.6258, 0.3769, 0.0433], ["As", 0.8908, 0.1037, 0.0436], ["As", 0.6201, 0.8846, 0.0428], ["As", 0.8714, 0.6188, 0.0414], ["Ga", 0.0246, 0.223, 0.0059], ["In", 0.2383, 0.0112, 0.0091], ["Ga", 0.9945, 0.7489, 0.0054], ["In", 0.2266, 0.5196, 0.996], ["Ga", 0.5219, 0.2392, 0.0036], ["In", 0.7888, 0.9569, 0.9942], ["Ga", 0.4838, 0.7658, 0.0074], ["In", 0.7493, 0.4934, 0.9911], ["Al", 0.0648, 0.202, 0.6458], ["O", 0.7049, 0.2318, 0.9282], ["O", 0.1331, 0.4169, 0.5615], ["O", 0.9966, 0.0784, 0.6532], ["Si", 0.6428, 0.1139, 0.9413], ["Al", 0.2023, 0.1243, 0.9313], ["O", 0.2146, 0.5554, 0.9274], ["Al", 0.631, 0.3763, 0.9246], ["Si", 0.3817, 0.5996, 0.8186], ["O", 0.3124, 0.8588, 0.6458], ["O", 0.8476, 0.3559, 0.8305], ["O", 0.6445, 0.0903, 0.7479], ["Si", 0.502, 0.9712, 0.8865], ["O", 0.303, 0.2955, 0.7506], ["Al", 0.7023, 0.6699, 0.7198], ["O", 0.5087, 0.2999, 0.9505], ["Al", 0.2043, 0.198, 0.7261], ["O", 0.9324, 0.301, 0.5281], ["O", 0.3587, 0.8368, 0.9851], ["Al", 0.7643, 0.1634, 0.7293], ["O", 0.3073, 0.2228, 0.9275], ["O", 0.5585, 0.6592, 0.6099], ["O", 0.3443, 0.2357, 0.4831], ["O", 0.4326, 0.1053, 0.7694], ["Si", 0.5578, 0.4145, 0.8333], ["Al", 0.6212, 0.117, 0.4966], ["O", 0.2736, 0.9988, 0.9478], ["Al", 0.9469, 0.5698, 0.874], ["O", 0.5375, 0.3258, 0.7374], ["O", 0.6901, 0.6043, 0.4584], ["O", 0.9157, 0.2869, 0.977], ["O", 0.5735, 0.3828, 0.6639], ["Al", 0.4463, 0.2576, 0.7697], ["O", 0.2686, 0.1074, 0.6923], ["Si", 0.2698, 0.7471, 0.6258], ["Si", 0.4236, 0.5063, 0.518], ["O", 0.6653, 0.4537, 0.8058], ["O", 0.6993, 0.7148, 0.6704], ["Si", 0.4757, 0.3409, 0.6344], ["Al", 0.8309, 0.8555, 0.5879], ["Si", 0.3734, 0.3333, 0.9395], ["Si", 0.8862, 0.8894, 0.4974], ["O", 0.7967, 0.8947, 0.5352], ["O", 0.9778, 0.9948, 0.4954], ["O", 0.3331, 0.6382, 0.6468], ["O", 0.5777, 0.9728, 0.4849], ["Si", 0.3207, 0.8706, 0.9398], ["O", 0.6275, 0.6573, 0.8963], ["O", 0.0252, 0.2243, 0.8316], ["O", 0.243, 0.8078, 0.498], ["O", 0.1353, 0.7278, 0.6199], ["Si", 0.8963, 0.3969, 0.736], ["Si", 0.0398, 0.6768, 0.5903], ["Si", 0.8608, 0.0176, 0.8003], ["Al", 0.109, 0.0554, 0.5116], ["O", 0.4812, 0.9787, 0.7043], ["O", 0.9206, 0.2312, 0.8928], ["Al", 0.8461, 0.2872, 0.9335], ["Al", 0.7655, 0.5397, 0.4999], ["Si", 0.4012, 0.2581, 0.5246], ["Si", 0.3185, 0.1474, 0.6507], ["O", 0.0152, 0.3201, 0.6198], ["O", 0.8365, 0.7245, 0.7353], ["O", 0.8168, 0.8899, 0.4569], ["Al", 0.4231, 0.5968, 0.6019], ["O", 0.2159, 0.7975, 0.923], ["O", 0.3675, 0.2762, 0.6556], ["Al", 0.7765, 0.9628, 0.8844], ["O", 0.1079, 0.3674, 0.4768], ["O", 0.0084, 0.4369, 0.8755], ["O", 0.6249, 0.9112, 0.8774], ["Si", 0.8785, 0.013, 0.6639], ["O", 0.5871, 0.7399, 0.7422], ["O", 0.244, 0.9524, 0.7937], ["O", 0.9667, 0.7788, 0.4981], ["O", 0.4233, 0.7218, 0.8011], ["Al", 0.3052, 0.4995, 0.666], ["O", 0.5002, 0.4761, 0.4808], ["Al", 0.9289, 0.8261, 0.9124], ["O", 0.1324, 0.1385, 0.9796], ["Al", 0.2565, 0.7007, 0.532], ["O", 0.5352, 0.2207, 0.5225], ["Si", 0.6141, 0.6742, 0.5618], ["Si", 0.2206, 0.1294, 0.5692], ["O", 0.9348, 0.9695, 0.8953], ["O", 0.1681, 0.4598, 0.6408], ["O", 0.315, 0.5838, 0.5086], ["O", 0.8046, 0.8091, 0.8848], ["O", 0.536, 0.0795, 0.9143], ["O", 0.4303, 0.0117, 0.8497], ["O", 0.2098, 0.4867, 0.7095], ["Al", 0.437, 0.9384, 0.6571], ["O", 0.7936, 0.1022, 0.6842], ["O", 0.3017, 0.6103, 0.8589], ["O", 0.1891, 0.0046, 0.5524], ["O", 0.9167, 0.5628, 0.5011], ["O", 0.8235, 0.914, 0.7731], ["Al", 0.614, 0.1939, 0.5699], ["O", 0.4301, 0.8763, 0.9111], ["O", 0.5866, 0.7183, 0.9707], ["O", 0.0035, 0.6873, 0.9016], ["Al", 0.6707, 0.7647, 0.8664], ["O", 0.3212, 0.7084, 0.5804], ["O", 0.1016, 0.662, 0.5435], ["Si", 0.0777, 0.4333, 0.6043], ["O", 0.7964, 0.307, 0.7277], ["O", 0.6042, 0.1481, 0.4443], ["Si", 0.955, 0.32, 0.857], ["Al", 0.0028, 0.2029, 0.7797], ["Si", 0.5432, 0.7765, 0.7844], ["O", 0.8546, 0.4934, 0.7679], ["O", 0.8317, 0.9596, 0.6223], ["O", 0.711, 0.5973, 0.5428], ["Si", 0.5588, 0.6297, 0.9355], ["O", 0.3743, 0.4224, 0.9022], ["O", 0.7345, 0.2748, 0.5643], ["O", 0.1125, 0.1196, 0.7581], ["O", 0.8382, 0.5768, 0.8412], ["O", 0.1313, 0.0977, 0.8894], ["Si", 0.7981, 0.474, 0.8109], ["O", 0.7562, 0.3913, 0.4928], ["Si", 0.3327, 0.5528, 0.9014], ["O", 0.5965, 0.5053, 0.9531], ["Al", 0.0047, 0.0851, 0.8674], ["Al", 0.092, 0.4198, 0.6881], ["O", 0.1204, 0.2708, 0.6891], ["O", 0.4038, 0.4585, 0.6224], ["Si", 0.6317, 0.7621, 0.6347], ["O", 0.1374, 0.0945, 0.4616], ["O", 0.3167, 0.5277, 0.7857], ["Al", 0.1352, 0.6793, 0.9307], ["O", 0.4043, 0.0623, 0.6308], ["O", 0.7423, 0.0158, 0.9352], ["O", 0.6382, 0.7601, 0.8175], ["O", 0.8968, 0.9097, 0.6954], ["O", 0.1261, 0.1913, 0.5385], ["O", 0.6345, 0.054, 0.5508], ["O", 0.1034, 0.6197, 0.4656], ["O", 0.6048, 0.3802, 0.8757], ["O", 0.0293, 0.8653, 0.7545], ["O", 0.343, 0.1787, 0.5589], ["Al", 0.1082, 0.971, 0.7779], ["O", 0.5503, 0.8673, 0.6367], ["O", 0.7914, 0.0417, 0.8404], ["Si", 0.5286, 0.0221, 0.7452], ["O", 0.4929, 0.5769, 0.5532], ["O", 0.4168, 0.4813, 0.7057], ["O", 0.6457, 0.529, 0.7186], ["O", 0.0975, 0.6564, 0.9803], ["O", 0.5033, 0.9161, 0.7792], ["O", 0.6174, 0.1194, 0.9883], ["O", 0.5261, 0.2621, 0.6014], ["O", 0.3316, 0.389, 0.9804], ["O", 0.4887, 0.5333, 0.8365], ["O", 0.0046, 0.3328, 0.7576], ["O", 0.5716, 0.7839, 0.5368], ["O", 0.2014, 0.1581, 0.6177], ["O", 0.9542, 0.456, 0.6975], ["O", 0.9134, 0.8316, 0.9657], ["O", 0.4793, 0.3166, 0.8146], ["Al", 0.6333, 0.9157, 0.5301], ["Al", 0.0731, 0.3304, 0.5258], ["Si", 0.5552, 0.4338, 0.7088], ["O", 0.7836, 0.4242, 0.9342], ["Si", 0.8994, 0.845, 0.7383], ["Si", 0.0172, 0.6537, 0.5023], ["O", 0.9437, 0.766, 0.5831], ["O", 0.7101, 0.7696, 0.5935], ["O", 0.7632, 0.1788, 0.4948], ["O", 0.4222, 0.628, 0.927], ["Al", 0.312, 0.4479, 0.7441], ["O", 0.8692, 0.1305, 0.771], ["Al", 0.379, 0.9911, 0.8029], ["O", 0.9972, 0.0121, 0.8165], ["O", 0.0013, 0.5505, 0.6024], ["O", 0.3889, 0.3882, 0.5393], ["Si", 0.8002, 0.2884, 0.5234]]}, "definitions": "The barrier for holes is the channel's valence edge less the insulator's, and that for electrons is the insulator's conduction edge less the channel's. By our own rule, the glass's valence edge passes over one filled level for every 20 anions, which in oxides usually puts it 0.2 to 0.7 eV under the highest, and with nitrogen can put it further. Its conduction edge passes over up to as many empty levels that are spread over fewer than ten atoms.", "run_times": ["r²SCAN and HSE06 on the channel's crystal in our DFT code (8 atoms): 279 s on 16 vCPUs (AMD EPYC).", "melt, quench and vibrations of the glass with PET-MAD, 6 runs (121 atoms): 1,973 to 2,787 s each on 4 vCPUs (AMD EPYC).", "r²SCAN relaxation of the glass in our DFT code, 6 runs (121 atoms): 88 to 274 s each on 16 vCPUs (AMD EPYC).", "levels of the glass in our DFT code, once with HSE06 and twice with dielectric-dependent PBE0, 6 runs (121 atoms): 221 to 248 s each on 16 vCPUs (AMD EPYC).", "melt and quench of the insulator on the channel with PET-MAD, 10 runs (265 atoms): 901 to 1,931 s each on 16 vCPUs (AMD EPYC, Intel Xeon).", "r²SCAN relaxation of the stack in our DFT code, 10 runs (265 atoms): 220 to 509 s each on 16 vCPUs (AMD EPYC, Intel Xeon)."]}